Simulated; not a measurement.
{"formula": "TmZn", "space_group": "Pm-3m", "property": "the elastic constants, and the bulk, shear and Young's moduli", "method": {"name": "small strains, starting from the crystal as relaxed in rVV10", "program": "VASP 6.6.1", "run_in": "rVV10", "as_run": ["VASP strained the relaxed crystal, in rVV10."], "in_general": "The cell is strained slightly along each independent direction, its atoms are relaxed, and the elastic constants are read from the stresses, in the ground state's own method and magnetic order. The moduli are Hill's means for a dense polycrystal at 0 K. They say how a perfect crystal gives at first, and nothing of when it yields or breaks. Our DFT code, VASP or ABINIT gives the forces and stresses, and our own scripts fit the constants to them. Outside our DFT code they also relax the atoms, and they correct VASP's stress for its cutoff.", "caveats": ["Our PAW files hold the 4f electrons of Tm in the core, as those of a trivalent ion, so its 4f moments and levels are left out unless a method treats that shell by name."]}, "notes": ["VASP strained the relaxed crystal, in rVV10."], "values": {"bulk_modulus_in_GPa": 66, "shear_modulus_in_GPa": 33, "Young's_modulus_in_GPa": 86}, "structure": {"cell": {"a": 3.529}, "sites": [["Tm", "1a", 0, 0, 0], ["Zn", "1b", 0.5, 0.5, 0.5]], "relaxed_in": "rVV10", "starting_structure": "a measured one from the Crystallography Open Database"}, "notes_on_the_results": {"notes": ["Elastic constants in GPa (atoms relaxed under strains of about 2%): C₁₁ = 94.4, C₁₂ = 52.3, C₄₄ = 45.7.", "A polycrystal, by Hill's mean: bulk modulus 66.3 GPa, shear modulus 33.5 GPa, Young's modulus 85.9 GPa, Poisson's ratio 0.28."]}, "run_times": {"this_calculation": ["The learned potential PET-OMat, finite-difference Hessian to precondition DFT's relaxation, 2 runs (2 atoms): 1 s each on 4 vCPUs (Intel Xeon).", "VASP, rVV10 relaxation in a fixed cell for the elastic constants, 2 runs (2 atoms, 23×23×23 k-mesh, 1 step): 2.7 min each on 16 vCPUs.", "Together these used 87 vCPU-minutes."]}}